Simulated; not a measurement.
{"formula": "Co2SiO4", "space_group": "Imma", "property": "dielectric response", "method": {"name": "r²SCAN+U (U = 2.3 eV on Co) finite displacements for the vibrations and the Born charges, by forces and Berry phases, and HSE06 perturbation theory for the electronic permittivity, at 0 K, in its magnetic order and averaged over that order's domains", "program": "dft", "known_error": "In our tests of this method on magnetic insulators in which HSE06 gave a value, most of them with a U, the electronic permittivity was typically 5% from the measured one (12 crystals, whose mean errors reached 10%), and the static one typically 7% (15, many measured at room temperature, whose mean errors reached 21%)."}, "notes": ["Perturbation theory here doesn't take r²SCAN with spin, so the electronic permittivity is HSE06's, on the same structure.", "The indices and the reflectance, at normal incidence, hold well below the gap and above the vibrations, and the polarisability is by Clausius and Mossotti's relation. A single permittivity is a mean over directions, and the single index and the reflectance follow from the mean electronic permittivity. The principal indices are listed lowest first, and the birefringence is their spread.", "Tensors have x along a and y in the plane of a and b, and a Born tensor is that of the atom at its site's listed position, with a row for each direction of the field. An element's sites are numbered in the structure's order.", "The listed frequencies are harmonic, at Γ and transverse, with each degenerate set given once. Stability away from Γ wasn't calculated.", "The remaining notes are on the crystal's structure and ground state.", "The measured crystal that matches it was made under high pressure, and may be only metastable at normal pressure.", "A real form can lie above another if it is made at high pressure or temperature. DFT can also misrank two forms, as r²SCAN puts rutile above anatase, and hcp Co above bcc.", "In our tests on oxides, the gap in r²SCAN with a U missed measured ones by 0.5 eV on average, and was about as often too wide as too narrow.", "r²SCAN+U can choose the wrong magnetic order, or give one to a crystal that really has none."], "caution": "The crystal's structure or ground state is in some doubt; see the notes after the results.", "values": {"static_permittivity": 8.85, "electronic_permittivity": 3.73, "ionic_permittivity": 5.12, "refractive_index": 1.93, "principal_refractive_indices": [1.909, 1.938, 1.943], "birefringence": 0.033, "reflectance_below_the_gap": 0.101, "electronic_polarisability_Å3_per_formula_unit": 7.87, "static_permittivity_tensor": [[8.83, 0, 0], [0, 8.98, 0], [0, 0, 8.73]], "electronic_permittivity_tensor": [[3.77, 0, 0], [0, 3.76, 0], [0, 0, 3.65]], "born_charges_e": [{"site": "Co1", "mean": 2.29, "tensor": [[2.38, 0, 0], [0, 2.29, 0.11], [0, 0.1, 2.2]]}, {"site": "Co2", "mean": 2.22, "tensor": [[2.31, 0, 0], [0, 2.03, 0], [0, 0, 2.31]]}, {"site": "Co3", "mean": 2.2, "tensor": [[2.15, 0, 0.01], [0, 2.31, 0], [0.01, 0, 2.14]]}, {"site": "Si", "mean": 3.54, "tensor": [[3.64, 0, 0], [0, 3.59, 0.24], [0, 0.2, 3.38]]}, {"site": "O1", "mean": -2.03, "tensor": [[-1.29, 0, 0], [0, -2.68, 0], [0, 0, -2.13]]}, {"site": "O2", "mean": -2.01, "tensor": [[-2.32, 0, 0], [0, -2.11, 0], [0, 0, -1.6]]}, {"site": "O3", "mean": -2.02, "tensor": [[-1.61, 0, 0], [0, -2.36, -0.57], [0, -0.57, -2.09]]}, {"site": "O4", "mean": -1.98, "tensor": [[-2.36, -0.05, -0.44], [-0.02, -1.65, -0.08], [-0.45, -0.02, -1.92]]}], "infrared_active_frequencies_cm-1": [139, 141, 176, 180, 189, 193, 205, 216, 243, 268, 270, 279, 290, 297, 301, 333, 352, 383, 386, 402, 432, 443, 469, 480, 483, 503, 533, 555, 679, 792, 846, 865, 877, 885, 914], "permittivity_that_each_adds": [0.0, 0.02, 0.0, 0.04, 0.0, 0.0, 0.01, 0.01, 0.15, 0.07, 0.74, 0.21, 0.04, 0.47, 0.46, 0.29, 0.15, 0.0, 0.01, 0.35, 0.17, 0.68, 0.08, 0.11, 0.01, 0.08, 0.06, 0.03, 0.06, 0.18, 0.0, 0.0, 0.31, 0.24, 0.1], "other_optical_frequencies_cm-1": [143, 154, 156, 174, 176, 180, 185, 193, 202, 218, 242, 246, 256, 261, 274, 285, 290, 304, 316, 326, 327, 342, 368, 368, 384, 412, 417, 437, 442, 455, 478, 509, 523, 533, 539, 559, 582, 700, 789, 843, 858, 869, 873, 873, 902, 904], "highest_polar_longitudinal_frequency_cm-1": 999}, "measured": ["Measured on Co2SiO4 (Fd-3m): highest zone-centre phonon 838 cm⁻¹ (Raman).", "Measured: refractive index 1.95 (beta (modified spinel), at 589 nm, greatest principal value).", "Measured: refractive index 1.93 (beta (modified spinel), at 589 nm, middle principal value)."], "structure": {"cell": {"a": 5.762, "b": 11.542, "c": 8.33}, "sites": [["Co", "4a", 0, 0, 0], ["Co", "4e", 0, 0.25, 0.0274], ["Co", "8g", 0.25, 0.624, 0.25], ["Si", "8h", 0, 0.1214, 0.3837], ["O", "4e", 0, 0.25, 0.2854], ["O", "4e", 0, 0.25, 0.7813], ["O", "8h", 0, 0.014, 0.2562], ["O", "16j", 0.2353, 0.1229, 0.4934]], "relaxed_in": "r²SCAN+U (U = 2.3 eV on Co)", "starting_structure": "a measured one from the Crystallography Open Database"}, "ground_state": {"method": "r²SCAN+U", "program": "dft", "energy_above_hull_meV_per_atom": 23, "magnetic_order": "antiferromagnetic"}, "notes_on_the_results": {"notes": ["Of the 5.12 that the ions add to the mean permittivity, 0.74 comes from the vibration at 270 cm⁻¹ (kinetic energy 47% O, 40% Co and 12% Si), 0.68 from that at 443 cm⁻¹ (69% O and 26% Si) and 0.47 from that at 297 cm⁻¹ (51% O, 26% Co and 23% Si). The lowest vibration that adds 0.1 or more is at 243 cm⁻¹ (46% Co, 28% O and 26% Si), and adds 0.15. The polar vibrations' mean frequency, weighted by what each adds and taken over inverse squares, is 353 cm⁻¹. That leaves out those under 243 cm⁻¹, which together add only 0.08.", "The lowest optical vibration's kinetic energy is 92% Co, and the highest one's 58% O and 41% Si.", "The structure's symmetry forbids piezoelectricity.", "A comparison in PBEsol, with a U of 3.32 eV on Co, on the crystal relaxed again, gave no result. One of its runs stopped before its end. That relaxation, and any run in PBEsol with phonons or Berry phases, count in this record's times, but not in its values.", "The remaining notes are on the crystal's structure and ground state.", "The crystal lies 23 meV per atom above another structure of this formula, one from the Materials Project in space group Pnma."]}, "run_times": {"this_property": ["r²SCAN+U finite-difference Γ-point phonons with their ground state (56 atoms, 32 k-points, spin-polarised): 2.3 h on 16 vCPUs (AMD EPYC).", "r²SCAN+U single point with Berry-phase polarisation, 169 runs (56 atoms, 60 k-points, spin-polarised): 80 s to 5.1 min each on 16 vCPUs, summing to 6.8 h.", "HSE06 single point (56 atoms, 12 k-points, spin-polarised): 2.9 h on 16 vCPUs (AMD EPYC).", "HSE06 DFPT permittivity and Born charges with their ground state (56 atoms, 12 k-points, further k-points of its own for the field's response, spin-polarised): 64 min on 32 vCPUs (Intel Xeon).", "PBEsol+U single point, 2 runs (56 atoms, 16 k-points, spin-polarised): 28 to 29 s each on 16 vCPUs (AMD EPYC).", "PBEsol+U search for the lowest filling of the orbitals (56 atoms, 4 k-points, spin-polarised, light settings): 3.2 min on 16 vCPUs (AMD EPYC).", "PBEsol+U relaxation, 2 runs (56 atoms, spin-polarised): 67 s (16 k-points, 7 steps) and 1.9 min (80 k-points, 2 steps) on 16 vCPUs (AMD EPYC).", "PBEsol+U single point with band energies, 2 runs (56 atoms, 80 k-points, spin-polarised): 2.6 min (bands at 76 k-points) and 2.8 min (bands at 52 k-points) on 16 vCPUs (AMD EPYC).", "PBEsol+U DFPT Γ-point phonons, permittivity and Born charges with their ground state, unfinished (56 atoms, 32 k-points, spin-polarised): 15 h on 16 vCPUs (AMD EPYC).", "Together these used 470 vCPU-hours."]}}